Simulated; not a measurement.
{"formula": "Mg3N2", "space_group": "Ia-3", "property": "orbital make-up of the electronic states", "method": {"name": "r²SCAN, with Löwdin's projections of the states", "program": "our DFT code", "known_error": "In our tests on 61 crystals, our DFT code and VASP agreed within 0.05 eV on a centre and 1 point on a share nine times in ten, but another choice of orbitals often changes a share by 10 to 60% of itself, and typically moves a centre by 0.1 eV, or by 0.3 for an early metal's d and 0.7 for a metal's p."}, "notes": ["Our DFT code projects the states on free atoms' orbitals, made orthogonal by Löwdin's method, and our own script averages over energy, so counts and shares are approximate.", "A shell's centre is the mean energy of the middle 80% of its filled states, over all its element's atoms, and its marks are the means around their 10% and 90% points. Its count includes its share of the bonds, so a formally empty shell has one too.", "What a shell has below the lowest energy that is counted, as in the 2s bands of N, O and F, is left out, so its count can be short.", "Energies are from the valence-band top, and states are counted down to −12 eV. A shell may have gaps between its marks, so its centre is a mean and needn't be a level. Weight in a distant band can pull a mark far out, and the centre too.", "The shares of the highest filled and the lowest empty state are means over any states that are degenerate with them. Those within 0.3 eV can differ, since a flatter band nearby can outweigh that state.", "The remaining notes are on the crystal's structure and ground state.", "The gap in r²SCAN is typically 20 to 30% too narrow, by our tests."], "caution": "Some of these results are doubtful; see the notes after them.", "structure": {"cell": {"a": 9.932}, "sites": [["Mg", "48e", 0.0978, 0.139, 0.6322], ["N", "8a", 0, 0, 0], ["N", "24d", 0.2808, 0, 0.25]], "relaxed_in": "r²SCAN", "starting_structure": "a calculated one from the Materials Project"}, "values": {"filled_shells": {"N 2p": {"electrons_per_atom": 5.1, "centre_eV": -1.39, "lower_mark_eV": -3.3, "upper_mark_eV": -0.2}}, "shares_within_0.3_eV_of_the_valence_band_top_percent": {"N 2p": 96, "the rest": 4}, "shares_within_0.3_eV_of_the_conduction_band_bottom_percent": {"N 2p": 8, "the rest": 92}, "shares_of_the_highest_filled_state_percent": {"N 2p": 96, "the rest": 4}, "shares_of_the_lowest_empty_state_percent": {"N 2p": 1, "the rest": 99}}, "ground_state": {"method": "r²SCAN", "program": "our DFT code", "energy_above_hull_meV_per_atom": 0, "magnetic_order": "none"}, "notes_on_the_results": {"notes": ["The rest of the states lies in shells that aren't named, such as most elements' outer s, or in no orbital, as between the atoms. At the conduction-band bottom it is so large that the named shells are a poor description. Most metals' empty p shells aren't projected on, so their neighbours' counts and shares take in part of that weight."]}, "run_times": {"this_property": ["Our DFT code, r²SCAN single point with density of states (40 atoms, 4×4×4 k-mesh, 8×8×8 k-mesh for the density of states): 29 s on 16 vCPUs (AMD EPYC)."]}}